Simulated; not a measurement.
{"material": "β-Al₁.₅Ga₀.₅O₃/β-AlGaO₃ on β-Al₀.₇₅Ga₁.₂₅O₃(010)", "family": "junctions of β-Ga₂O₃'s alloys", "design": {"substrate": "beta-Al0.75Ga1.25O3", "face": "010", "first": "beta-Al1.5Ga0.5O3", "second": "beta-AlGaO3"}, "junction": "β-Al₁.₅Ga₀.₅O₃/β-AlGaO₃ on β-Al₀.₇₅Ga₁.₂₅O₃(010)", "structure": "β-gallia", "substrate": "β-Al₀.₇₅Ga₁.₂₅O₃", "face": "(010)", "method": {"program": "dft", "version": "0.2.0 for most permittivities and relaxations of superlattices", "settings": "PAW at 520 eV. Each layer is relaxed in r²SCAN as a strained bulk crystal. Its band edges are those of a dielectric-dependent hybrid, which is PBE0 with its share of exact exchange set once to the inverse of the layer's electronic permittivity in r²SCAN. r²SCAN adds the shifts from a finer k-mesh and from spin–orbit coupling. The potentials at the atoms of an r²SCAN superlattice line up the two layers, whose middles are held while the interfaces relax, and the barriers are the mean of its two interfaces'."}, "check_against_measurements": {"summary": "The barrier for electrons was compared with 10 measured junctions of β-(Al,Ga)₂O₃ on β-Ga₂O₃ (Bhuiyan et al., 2020, 2021 and 2023; Wakabayashi et al., 2018), each a valence offset from photoemission plus measured gaps, with up to 52% Al, which was rounded to eighths. Its mean error was 0.07 eV in a value and 0.12 eV in a change between two junctions, but nine of the ten come from one laboratory and are uncertain by 0.15 to 0.2 eV, and four are on (100), which isn't offered here since its calculated value depends by up to 0.2 eV on where the alloy's cell is cut. The barrier for holes, on which the type of alignment rests, failed its check, and the face's effect, alloys with In or more Al, other substrates and the gaps are unchecked.", "properties": {"barrier for electrons": {"bar": "met", "least_change_taken_as_resolved": "0.2 eV"}}, "failed": {"barrier for holes": "an error in a change of 0.133 eV, against a bar of 0.06 and 0.125 for predicting no change"}}, "warnings": "An alloy is one small ordered cell, the interfaces are undoped, and the atoms don't vibrate. Whether a layer could be grown, or would relax its strain, separate or take another structure, is untested.", "definitions": "The barrier for electrons is the second layer's conduction edge less the first's, and that for holes is the first's valence edge less the second's. Of the four methods, the last is the result, and the only one that the check against measurements speaks of. The substrate only sets the lattice in the plane. Strain is positive under tension, against a lattice that in an alloy is interpolated linearly between calculated ones.", "barriers_from_the_first_layer_into_the_second_eV": {"r²SCAN": {"electrons": -0.371, "holes": 0.008}, "HSE06": {"electrons": -0.34, "holes": -0.002}, "dielectric-dependent hybrid": {"electrons": -0.404, "holes": -0.121}, "that hybrid with spin–orbit coupling": {"electrons": -0.404, "holes": -0.121}}, "calculated_alignment": "straddling (type I)", "layers": [{"material": "β-Al₁.₅Ga₀.₅O₃", "is_an_ordered_model_of_an_alloy": true, "strains_along_the_cell_vectors_in_the_plane_percent": [1.25, 1.4], "principal_strains_in_the_plane_percent": [1.24, 1.46], "strain_along_the_growth_percent": -1.01, "mean_bonds_A": {"Al–O": 1.938, "Al–O in tetrahedra": 1.78, "Ga–O in tetrahedra": 1.846}, "electronic_permittivity_r2scan": 3.17, "share_of_exact_exchange": 0.316, "orbitals_of_the_edges_r2scan": {"valence": {"O 2p": 0.98, "Al 3p": 0.01}, "conduction": {"O 2s": 0.292, "O 2p": 0.088, "Al 3s": 0.256, "Al 3p": 0.016, "Ga 4s": 0.339, "Ga 4p": 0.009}}, "gap_eV": {"r²SCAN": 4.289, "HSE06": 5.418, "dielectric-dependent hybrid": 6.861, "that hybrid with spin–orbit coupling": 6.861}, "structure_before_relaxing_A": {"symbols": ["O", "O", "O", "O", "O", "O", "O", "O", "O", "O", "O", "O", "Al", "Al", "Al", "Al", "Al", "Al", "Ga", "Ga"], "cell": [[5.738, 0.0, 0.0], [-2.903396, 11.732079, 0.0], [0.0, 0.0, 2.918484]], "positions": [[0.15212, 1.935793, 0.0], [2.728206, 2.02965, 0.0], [0.034582, 5.819111, 0.0], [2.800022, 5.912968, 0.0], [0.106397, 9.70243, 0.0], [2.682484, 9.796286, 0.0], [4.25172, 0.046928, 1.459242], [1.558095, 3.83639, 1.459242], [4.134182, 3.930247, 1.459242], [-1.299578, 7.801833, 1.459242], [1.276508, 7.895689, 1.459242], [-1.417117, 11.685151, 1.459242], [2.949113, 3.988907, 0.0], [-0.114509, 7.743172, 0.0], [1.337189, 1.877133, 1.459242], [1.497415, 9.854947, 1.459242], [4.300404, 1.055887, 0.0], [-1.4658, 10.676192, 0.0], [-0.014102, 4.810153, 1.459242], [2.848706, 6.921927, 1.459242]]}, "structure_after_relaxing_A": {"symbols": ["O", "O", "O", "O", "O", "O", "O", "O", "O", "O", "O", "O", "Al", "Al", "Al", "Al", "Al", "Al", "Ga", "Ga"], "cell": [[5.738, 0.0, 0.0], [-2.903396, 11.732079, 0.0], [0.0, 0.0, 2.912342]], "positions": [[0.170007, 1.836134, 0.0], [2.750949, 2.001434, 0.0], [0.040668, 5.899632, 0.0], [2.793936, 5.832448, 0.0], [0.083655, 9.730645, 0.0], [2.664597, 9.895945, 0.0], [4.245933, 0.072703, 1.456171], [1.561879, 3.76636, 1.456171], [4.100002, 3.919476, 1.456171], [-1.265398, 7.812603, 1.456171], [1.272725, 7.965719, 1.456171], [-1.411329, 11.659376, 1.456171], [2.913899, 3.954294, 0.0], [-0.079295, 7.777785, 0.0], [1.363612, 1.808365, 1.456171], [1.470992, 9.923715, 1.456171], [4.309773, 1.061557, 0.0], [-1.47517, 10.670522, 0.0], [-0.019249, 4.791314, 1.456171], [2.853853, 6.940765, 1.456171]]}}, {"material": "β-AlGaO₃", "is_an_ordered_model_of_an_alloy": true, "strains_along_the_cell_vectors_in_the_plane_percent": [0.42, 0.46], "principal_strains_in_the_plane_percent": [0.41, 0.48], "strain_along_the_growth_percent": -0.97, "mean_bonds_A": {"Al–O": 1.93, "Ga–O in tetrahedra": 1.843}, "electronic_permittivity_r2scan": 3.34, "share_of_exact_exchange": 0.299, "orbitals_of_the_edges_r2scan": {"valence": {"O 2p": 0.981, "Ga 4p": 0.007}, "conduction": {"O 2s": 0.307, "O 2p": 0.059, "Al 3s": 0.195, "Ga 4s": 0.426, "Ga 4p": 0.011}}, "gap_eV": {"r²SCAN": 3.926, "HSE06": 5.076, "dielectric-dependent hybrid": 6.336, "that hybrid with spin–orbit coupling": 6.336}, "structure_before_relaxing_A": {"symbols": ["O", "O", "O", "O", "O", "O", "O", "O", "O", "O", "O", "O", "Al", "Al", "Al", "Al", "Ga", "Ga", "Ga", "Ga"], "cell": [[5.738, 0.0, 0.0], [-2.903396, 11.732079, 0.0], [0.0, 0.0, 2.96609]], "positions": [[0.15212, 1.935793, 0.0], [2.728206, 2.02965, 0.0], [0.034582, 5.819111, 0.0], [2.800022, 5.912968, 0.0], [0.106397, 9.70243, 0.0], [2.682484, 9.796286, 0.0], [4.25172, 0.046928, 1.483045], [1.558095, 3.83639, 1.483045], [4.134182, 3.930247, 1.483045], [-1.299578, 7.801833, 1.483045], [1.276508, 7.895689, 1.483045], [-1.417117, 11.685151, 1.483045], [2.949113, 3.988907, 0.0], [-0.114509, 7.743172, 0.0], [1.337189, 1.877133, 1.483045], [1.497415, 9.854947, 1.483045], [4.300404, 1.055887, 0.0], [-1.4658, 10.676192, 0.0], [-0.014102, 4.810153, 1.483045], [2.848706, 6.921927, 1.483045]]}, "structure_after_relaxing_A": {"symbols": ["O", "O", "O", "O", "O", "O", "O", "O", "O", "O", "O", "O", "Al", "Al", "Al", "Al", "Ga", "Ga", "Ga", "Ga"], "cell": [[5.738, 0.0, 0.0], [-2.903396, 11.732079, 0.0], [0.0, 0.0, 2.945059]], "positions": [[0.19355, 1.927363, 0.0], [2.715837, 2.057651, -0.0], [0.034072, 5.883899, -0.0], [2.800532, 5.848181, 0.0], [0.118767, 9.674428, 0.0], [2.641053, 9.804716, -0.0], [4.25223, -0.017859, 1.472529], [1.570465, 3.808388, 1.472529], [4.092751, 3.938677, 1.472529], [-1.258148, 7.793403, 1.472529], [1.264139, 7.923691, 1.472529], [-1.417626, 11.749938, 1.472529], [2.921299, 3.988523, -0.0], [-0.086695, 7.743556, -0.0], [1.365003, 1.877516, 1.472529], [1.469601, 9.854563, 1.472529], [4.309933, 1.069809, 0.0], [-1.475329, 10.66227, -0.0], [-0.023631, 4.79623, 1.472529], [2.858235, 6.935849, 1.472529]]}}], "superlattice": {"thicknesses_A": {"β-Al₁.₅Ga₀.₅O₃": 10.2, "β-AlGaO₃": 10.3}, "atoms_held": [2, 5, 9, 12, 16, 19, 22, 25, 29, 32, 36, 39, 44, 47, 50, 53, 58, 61, 64, 67, 71, 74, 78, 81, 85, 88, 93, 96, 100, 103, 107, 110, 113, 116, 121, 124, 127, 130, 135, 138], "structure_before_relaxing_A": {"symbols": ["O", "O", "O", "O", "O", "O", "O", "O", "O", "O", "O", "O", "O", "O", "O", "O", "O", "O", "O", "O", "O", "O", "O", "O", "O", "O", "O", "O", "O", "O", "O", "O", "O", "O", "O", "O", "O", "O", "O", "O", "O", "O", "Al", "Al", "Al", "Al", "Al", "Al", "Al", "Al", "Al", "Al", "Al", "Al", "Al", "Al", "Al", "Al", "Al", "Al", "Al", "Al", "Al", "Ga", "Ga", "Ga", "Ga", "Ga", "Ga", "Ga", "O", "O", "O", "O", "O", "O", "O", "O", "O", "O", "O", "O", "O", "O", "O", "O", "O", "O", "O", "O", "O", "O", "O", "O", "O", "O", "O", "O", "O", "O", "O", "O", "O", "O", "O", "O", "O", "O", "O", "O", "O", "O", "Al", "Al", "Al", "Al", "Al", "Al", "Al", "Al", "Al", "Al", "Al", "Al", "Al", "Al", "Ga", "Ga", "Ga", "Ga", "Ga", "Ga", "Ga", "Ga", "Ga", "Ga", "Ga", "Ga", "Ga", "Ga"], "cell": [[5.738, 0.0, 0.0], [-2.903396, 11.732079, 0.0], [0.0, 0.0, 20.500904]], "positions": [[0.170007, 1.836134, 0.0], [0.170007, 1.836134, 2.912342], [0.170007, 1.836134, 5.824684], [0.170007, 1.836134, 8.737026], [2.750949, 2.001434, 2.912342], [2.750949, 2.001434, 5.824684], [2.750949, 2.001434, 8.737026], [0.040668, 5.899632, 0.0], [0.040668, 5.899632, 2.912342], [0.040668, 5.899632, 5.824684], [0.040668, 5.899632, 8.737026], [2.793936, 5.832448, 2.912342], [2.793936, 5.832448, 5.824684], [2.793936, 5.832448, 8.737026], [0.083655, 9.730645, 0.0], [0.083655, 9.730645, 2.912342], [0.083655, 9.730645, 5.824684], [0.083655, 9.730645, 8.737026], [2.664597, 9.895945, 2.912342], [2.664597, 9.895945, 5.824684], [2.664597, 9.895945, 8.737026], [4.245933, 0.072703, 1.456171], [4.245933, 0.072703, 4.368513], [4.245933, 0.072703, 7.280855], [1.561879, 3.76636, 1.456171], [1.561879, 3.76636, 4.368513], [1.561879, 3.76636, 7.280855], [1.561879, 3.76636, 10.193197], [4.100002, 3.919476, 1.456171], [4.100002, 3.919476, 4.368513], [4.100002, 3.919476, 7.280855], [-1.265398, 7.812603, 1.456171], [-1.265398, 7.812603, 4.368513], [-1.265398, 7.812603, 7.280855], [-1.265398, 7.812603, 10.193197], [1.272725, 7.965719, 1.456171], [1.272725, 7.965719, 4.368513], [1.272725, 7.965719, 7.280855], [-1.411329, 11.659376, 1.456171], [-1.411329, 11.659376, 4.368513], [-1.411329, 11.659376, 7.280855], [-1.411329, 11.659376, 10.193197], [2.913899, 3.954294, 0.0], [2.913899, 3.954294, 2.912342], [2.913899, 3.954294, 5.824684], [2.913899, 3.954294, 8.737026], [-0.079295, 7.777785, 2.912342], [-0.079295, 7.777785, 5.824684], [-0.079295, 7.777785, 8.737026], [1.363612, 1.808365, 1.456171], [1.363612, 1.808365, 4.368513], [1.363612, 1.808365, 7.280855], [1.470992, 9.923715, 1.456171], [1.470992, 9.923715, 4.368513], [1.470992, 9.923715, 7.280855], [1.470992, 9.923715, 10.193197], [4.309773, 1.061557, 0.0], [4.309773, 1.061557, 2.912342], [4.309773, 1.061557, 5.824684], [4.309773, 1.061557, 8.737026], [-1.47517, 10.670522, 2.912342], [-1.47517, 10.670522, 5.824684], [-1.47517, 10.670522, 8.737026], [-0.019249, 4.791314, 1.456171], [-0.019249, 4.791314, 4.368513], [-0.019249, 4.791314, 7.280855], [2.853853, 6.940765, 1.456171], [2.853853, 6.940765, 4.368513], [2.853853, 6.940765, 7.280855], [2.853853, 6.940765, 10.193197], [0.19355, 1.927363, 11.665727], [0.19355, 1.927363, 14.610786], [0.19355, 1.927363, 17.555845], [2.715837, 2.057651, 11.665727], [2.715837, 2.057651, 14.610786], [2.715837, 2.057651, 17.555845], [2.715837, 2.057651, 0.0], [0.034072, 5.883899, 11.665727], [0.034072, 5.883899, 14.610786], [0.034072, 5.883899, 17.555845], [2.800532, 5.848181, 11.665727], [2.800532, 5.848181, 14.610786], [2.800532, 5.848181, 17.555845], [2.800532, 5.848181, 0.0], [0.118767, 9.674428, 11.665727], [0.118767, 9.674428, 14.610786], [0.118767, 9.674428, 17.555845], [2.641053, 9.804716, 11.665727], [2.641053, 9.804716, 14.610786], [2.641053, 9.804716, 17.555845], [2.641053, 9.804716, 0.0], [1.348834, 11.71422, 10.193197], [1.348834, 11.71422, 13.138256], [1.348834, 11.71422, 16.083315], [1.348834, 11.71422, 19.028374], [1.570465, 3.808388, 13.138256], [1.570465, 3.808388, 16.083315], [1.570465, 3.808388, 19.028374], [4.092751, 3.938677, 10.193197], [4.092751, 3.938677, 13.138256], [4.092751, 3.938677, 16.083315], [4.092751, 3.938677, 19.028374], [-1.258148, 7.793403, 13.138256], [-1.258148, 7.793403, 16.083315], [-1.258148, 7.793403, 19.028374], [1.264139, 7.923691, 10.193197], [1.264139, 7.923691, 13.138256], [1.264139, 7.923691, 16.083315], [1.264139, 7.923691, 19.028374], [1.48577, 0.017859, 13.138256], [1.48577, 0.017859, 16.083315], [1.48577, 0.017859, 19.028374], [2.921299, 3.988523, 11.665727], [2.921299, 3.988523, 14.610786], [2.921299, 3.988523, 17.555845], [-0.086695, 7.743556, 11.665727], [-0.086695, 7.743556, 14.610786], [-0.086695, 7.743556, 17.555845], [-0.086695, 7.743556, 0.0], [1.365003, 1.877516, 10.193197], [1.365003, 1.877516, 13.138256], [1.365003, 1.877516, 16.083315], [1.365003, 1.877516, 19.028374], [1.469601, 9.854563, 13.138256], [1.469601, 9.854563, 16.083315], [1.469601, 9.854563, 19.028374], [4.309933, 1.069809, 11.665727], [4.309933, 1.069809, 14.610786], [4.309933, 1.069809, 17.555845], [-1.475329, 10.66227, 11.665727], [-1.475329, 10.66227, 14.610786], [-1.475329, 10.66227, 17.555845], [-1.475329, 10.66227, 0.0], [-0.023631, 4.79623, 10.193197], [-0.023631, 4.79623, 13.138256], [-0.023631, 4.79623, 16.083315], [-0.023631, 4.79623, 19.028374], [2.858235, 6.935849, 13.138256], [2.858235, 6.935849, 16.083315], [2.858235, 6.935849, 19.028374]]}, "structure_after_relaxing_A": {"symbols": ["O", "O", "O", "O", "O", "O", "O", "O", "O", "O", "O", "O", "O", "O", "O", "O", "O", "O", "O", "O", "O", "O", "O", "O", "O", "O", "O", "O", "O", "O", "O", "O", "O", "O", "O", "O", "O", "O", "O", "O", "O", "O", "Al", "Al", "Al", "Al", "Al", "Al", "Al", "Al", "Al", "Al", "Al", "Al", "Al", "Al", "Al", "Al", "Al", "Al", "Al", "Al", "Al", "Ga", "Ga", "Ga", "Ga", "Ga", "Ga", "Ga", "O", "O", "O", "O", "O", "O", "O", "O", "O", "O", "O", "O", "O", "O", "O", "O", "O", "O", "O", "O", "O", "O", "O", "O", "O", "O", "O", "O", "O", "O", "O", "O", "O", "O", "O", "O", "O", "O", "O", "O", "O", "O", "Al", "Al", "Al", "Al", "Al", "Al", "Al", "Al", "Al", "Al", "Al", "Al", "Al", "Al", "Ga", "Ga", "Ga", "Ga", "Ga", "Ga", "Ga", "Ga", "Ga", "Ga", "Ga", "Ga", "Ga", "Ga"], "cell": [[5.738, 0.0, 0.0], [-2.903396, 11.732079, 0.0], [0.0, 0.0, 20.500904]], "positions": [[0.163697, 1.854539, -0.007143], [0.163039, 1.850754, 2.915321], [0.170007, 1.836134, 5.824684], [0.162334, 1.857382, 8.735325], [2.753702, 2.008503, 2.911708], [2.750949, 2.001434, 5.824684], [2.754949, 2.012803, 8.742035], [0.038615, 5.88717, -0.012788], [0.039055, 5.893972, 2.909456], [0.040668, 5.899632, 5.824684], [0.037617, 5.89519, 8.741415], [2.79635, 5.832843, 2.9107], [2.793936, 5.832448, 5.824684], [2.797427, 5.837383, 8.741616], [0.122977, 9.686489, -0.012546], [0.082407, 9.726522, 2.905441], [0.083655, 9.730645, 5.824684], [0.079757, 9.719393, 8.741704], [2.665185, 9.88895, 2.910979], [2.664597, 9.895945, 5.824684], [2.672753, 9.874256, 8.735311], [4.252664, 0.064224, 1.452811], [4.245933, 0.072703, 4.368513], [4.24761, 0.069317, 7.278254], [1.564085, 3.77089, 1.451316], [1.561879, 3.76636, 4.368513], [1.563444, 3.76887, 7.279555], [1.565922, 3.787726, 10.190411], [4.098704, 3.924261, 1.448463], [4.100002, 3.919476, 4.368513], [4.099556, 3.922593, 7.282745], [-1.26243, 7.803999, 1.447117], [-1.265398, 7.812603, 4.368513], [-1.265141, 7.809845, 7.282213], [-1.2614, 7.802165, 10.208419], [1.269116, 7.946629, 1.464128], [1.272725, 7.965719, 4.368513], [1.271095, 7.963593, 7.279142], [-1.4092, 11.700128, 1.507281], [-1.411329, 11.659376, 4.368513], [-1.4129, 11.662298, 7.278311], [-1.414198, 11.705847, 10.147414], [2.921629, 3.963795, -0.014091], [2.917589, 3.956627, 2.910886], [2.913899, 3.954294, 5.824684], [2.917735, 3.964313, 8.742783], [-0.079088, 7.768294, 2.907674], [-0.079295, 7.777785, 5.824684], [-0.083548, 7.767807, 8.742407], [1.358278, 1.831357, 1.456637], [1.363612, 1.808365, 4.368513], [1.361942, 1.814681, 7.280531], [1.465941, 9.905956, 1.461087], [1.470992, 9.923715, 4.368513], [1.472772, 9.917846, 7.28138], [1.470247, 9.888895, 10.188081], [4.309277, 1.061376, -1.7e-05], [4.308836, 1.061399, 2.909463], [4.309773, 1.061557, 5.824684], [4.309508, 1.065728, 8.728754], [-1.475942, 10.664408, 2.922178], [-1.47517, 10.670522, 5.824684], [-1.47485, 10.666866, 8.728869], [-0.019138, 4.789084, 1.450174], [-0.019249, 4.791314, 4.368513], [-0.018424, 4.791171, 7.282165], [2.855213, 6.936746, 1.44916], [2.853853, 6.940765, 4.368513], [2.852993, 6.940564, 7.282297], [2.855926, 6.938473, 10.204236], [0.201478, 1.90513, 11.6635], [0.19355, 1.927363, 14.610786], [0.193921, 1.919602, 17.555157], [2.712586, 2.046492, 11.669684], [2.715837, 2.057651, 14.610786], [2.715226, 2.052986, 17.5497], [2.75695, 2.013537, -0.014195], [0.03771, 5.888746, 11.670238], [0.034072, 5.883899, 14.610786], [0.036739, 5.884349, 17.554186], [2.797313, 5.843739, 11.670069], [2.800532, 5.848181, 14.610786], [2.798897, 5.842868, 17.553086], [2.798326, 5.835551, -0.012737], [0.122128, 9.685643, 11.66993], [0.118767, 9.674428, 14.610786], [0.121329, 9.680803, 17.555438], [2.633684, 9.82624, 11.663704], [2.641053, 9.804716, 14.610786], [2.63392, 9.818304, 17.558776], [2.634201, 9.82301, -0.005832], [1.346118, 11.759033, 10.147236], [1.347448, 11.717728, 13.135436], [1.348834, 11.71422, 16.083315], [1.351597, 11.751892, 19.080706], [1.568457, 3.805927, 13.136222], [1.570465, 3.808388, 16.083315], [1.566566, 3.789358, 19.036565], [4.096434, 3.929173, 10.20847], [4.092893, 3.936267, 13.139755], [4.092751, 3.938677, 16.083315], [4.095692, 3.931259, 19.018914], [-1.258441, 7.796251, 13.140151], [-1.258148, 7.793403, 16.083315], [-1.259502, 7.797718, 19.020742], [1.268927, 7.945629, 10.190446], [1.266108, 7.926478, 13.136606], [1.264139, 7.923691, 16.083315], [1.266507, 7.928738, 19.024064], [1.487266, 0.013756, 13.135334], [1.48577, 0.017859, 16.083315], [1.493864, 0.007488, 19.024022], [2.917321, 3.979086, 11.671142], [2.921299, 3.988523, 14.610786], [2.92219, 3.979934, 17.551046], [-0.08306, 7.752992, 11.671359], [-0.086695, 7.743556, 14.610786], [-0.08308, 7.745725, 17.554666], [-0.079563, 7.752722, -0.013796], [1.364456, 1.842322, 10.187862], [1.366184, 1.871693, 13.13869], [1.365003, 1.877516, 16.083315], [1.360993, 1.859778, 19.032923], [1.468577, 9.860483, 13.137987], [1.469601, 9.854563, 16.083315], [1.464825, 9.877096, 19.029047], [4.309664, 1.066135, 11.656834], [4.309933, 1.069809, 14.610786], [4.308808, 1.061988, 17.567608], [-1.475005, 10.666479, 11.656531], [-1.475329, 10.66227, 14.610786], [-1.476151, 10.659791, 17.551561], [-1.476572, 10.662561, 0.000308], [-0.021415, 4.793654, 10.20418], [-0.024464, 4.796055, 13.139657], [-0.023631, 4.79623, 16.083315], [-0.021892, 4.792188, 19.021381], [2.859105, 6.935675, 13.139501], [2.858235, 6.935849, 16.083315], [2.858138, 6.933811, 19.022687]]}}, "run_times": ["r²SCAN relaxation of a strained layer in the DFT code, 2 runs (20 atoms): 21 to 32 s each on 16 vCPUs (AMD EPYC, Intel Xeon).", "r²SCAN bands and permittivity of a strained layer in the DFT code, 2 runs (20 atoms): 43 to 142 s each on 16 vCPUs (AMD EPYC, Intel Xeon).", "r²SCAN, HSE06, dielectric-dependent hybrid and spin–orbit levels of a strained layer in the DFT code, 2 runs (20 atoms): 47 to 87 s each on 16 vCPUs (AMD EPYC, Intel Xeon).", "r²SCAN relaxation of the superlattice (140 atoms): 106 s on 16 vCPUs (AMD EPYC)."]}